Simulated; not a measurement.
{"formula": "Zr2FeP", "space_group": "Amm2", "property": "plasma frequency and Fermi velocity", "method": {"name": "r²SCAN", "program": "The DFT code and BoltzTraP2 26.3.1", "known_error": "In our tests on 28 metals, its plasma frequencies missed the measured ones by 13% in the median and were mostly too high, most of all in the magnets Fe and FeSn, at 1.7 and 2.6 times the measured."}, "notes": ["BoltzTraP2 interpolated the bands from 270 irreducible k-points. The sums over the Fermi surface are at 300 K, without spin–orbit coupling. The plasma frequency is Drude's, unscreened. All electrons are taken to have one mean free path λ, which isn't calculated. Correlations that make electrons heavier are left out.", "These are the figures of the magnetic order that is given, and can change much with that order.", "The remaining notes are on the crystal's structure and ground state.", "r²SCAN puts the magnetic metals Cr, Fe and Co too low in energy beside many of their compounds, so one that has been made can seem unstable, most of all where that element is among its competing phases.", "r²SCAN can give a metal moments that are too large, or that the real one lacks, and can choose the wrong order."], "structure": {"cell": {"a": 3.77, "b": 3.629, "c": 9.958}, "sites": [["Zr", "2a", 0, 0, 0], ["Zr", "2b", 0.5, 0, 0.2869], ["Fe", "2a", 0, 0, 0.7223], ["P", "2b", 0.5, 0, 0.5701]], "relaxed_in": "r²SCAN", "starting_structure": "a calculated one from the Alexandria database"}, "values": {"plasma_frequency_eV": 2.45, "rms_fermi_velocity_1e5_m_per_s": 2.64, "resistivity_times_mean_free_path_1e-16_ohm_m2": 23.3, "lowest_plasma_frequency_eV": 1.78, "highest_plasma_frequency_eV": 2.97, "resistivity_times_mean_free_path_along_best_axis_1e-16_ohm_m2": 16.3, "resistivity_times_mean_free_path_along_worst_axis_1e-16_ohm_m2": 39.0}, "ground_state": {"method": "r²SCAN", "program": "dft", "energy_above_hull_meV_per_atom": 92, "magnetic_order": "antiferromagnetic"}, "notes_on_the_results": {"notes": ["The plasma frequency is 2.97 eV along a, 2.47 along b and 1.78 along c, with a root mean square of 2.45. On their own k-mesh, these sums have 0.56 states per eV and atom at the Fermi level.", "The resistivity times λ is 16.3 × 10⁻¹⁶ Ω m² along a, 24.1 along b and 39.0 along c, with a harmonic mean of 23.3."]}, "run_times": {"this_property": ["r²SCAN single point with band energies, 3 runs (8 atoms, 1,600 k-points, spin-polarised): from 30 s (bands at 108 k-points) to 52 s (bands at 320 k-points) on 16 vCPUs (AMD EPYC), summing to 2.0 min.", "BoltzTraP2, band interpolation and Boltzmann transport, 2 runs (8 atoms, 10 bands): 4 s (108 irreducible k-points) and 4 s (270 irreducible k-points) on 4 vCPUs (AMD EPYC).", "Together these used 33 vCPU-minutes."]}}